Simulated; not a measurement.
{"formula": "AcZr2F11", "space_group": "Ibam", "property": "electric field gradients and quadrupole couplings", "method": {"name": "r²SCAN", "program": "dft", "known_error": "In our tests on 74 crystals, 83 quadrupole couplings of various elements lay typically 10% from the measured ones, and within 25% four times in five, though small ones can be far off."}, "notes": ["The gradients are for atoms at rest. Vzz is the tensor's principal value of largest size. A coupling is the size of eQVzz/h, for the isotope's tabulated quadrupole moment Q (Stone, IAEA, INDC(NDS)-0833, 2021). A site's number counts its element's sites in the structure's order.", "We haven't compared a gradient at Ac with measurement, so the known error doesn't cover it.", "The values leave out spin–orbit coupling.", "The remaining notes are on the crystal's structure and ground state.", "The gap of a halide in r²SCAN is typically 25 to 35% too narrow, by our tests."], "values": {"sites": {"Ac": {"Vzz_1e21_V_per_m2": 11.8, "asymmetry": 0.7}, "Zr": {"Vzz_1e21_V_per_m2": -6.41, "asymmetry": 0.72, "Vzz_axis": "at 53° to its shortest bond (to F)", "isotope": "91Zr", "quadrupole_coupling_size_MHz": 27.3, "highest_NQR_line_MHz": 7.55}, "F1": {"Vzz_1e21_V_per_m2": 10.2, "asymmetry": 0.45}, "F2": {"Vzz_1e21_V_per_m2": 10.0, "asymmetry": 0.06}, "F3": {"Vzz_1e21_V_per_m2": 6.09, "asymmetry": 0.51}, "F4": {"Vzz_1e21_V_per_m2": 5.93, "asymmetry": 0.4}}}, "structure": {"cell": {"a": 7.839, "b": 10.246, "c": 11.503}, "sites": [["Ac", "4a", 0, 0, 0.25], ["Zr", "8j", 0.1294, 0.32, 0], ["F", "4d", 0.5, 0, 0], ["F", "8j", 0.1319, 0.7202, 0], ["F", "16k", 0.1027, 0.1901, 0.1321], ["F", "16k", 0.2406, 0.0779, 0.3763]], "relaxed_in": "r²SCAN", "starting_structure": "a calculated one from the Alexandria database"}, "ground_state": {"method": "r²SCAN", "program": "dft", "energy_above_hull_meV_per_atom": 11, "magnetic_order": "none"}, "run_times": {"this_property": ["r²SCAN single point with electric field gradients (28 atoms, 96 k-points): 22 s on 16 vCPUs (Intel Xeon)."]}}